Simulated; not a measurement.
{"formula": "CaAg2GeS4", "space_group": "I-42m", "property": "surface energy and band edges", "of": {"face": "(1 1 0)", "termination": "half a plane of Ag, with S at 0.66 Å beneath it as cut"}, "method": {"name": "r²SCAN on a slab", "program": "dft"}, "notes": ["The cut leaves half of one plane on each side, and a face that ends in a whole plane can have very different values.", "The cut breaks 11.4 Ag–S (2.60 Å) bonds per nm², besides 5.7 Ca–S (3.38 Å) contacts, for the two new faces together.", "The slab is bare and stoichiometric. A learned potential (PET-OMat) chose its cut and starting positions, from which r²SCAN relaxed it, with its middle held.", "The remaining notes are on the crystal's structure and ground state.", "r²SCAN puts Cu's and Ag's filled d levels too high, so such a compound's gap is typically 0.6 to 1.1 eV too narrow, and can close."], "caution": "Some of these results are doubtful; see the notes after them.", "structure": {"cell": {"a": 6.976, "c": 7.118}, "sites": [["Ag", "4d", 0, 0.5, 0.25], ["Ca", "2a", 0, 0, 0], ["Ge", "2b", 0, 0, 0.5], ["S", "8i", 0.1832, 0.1832, 0.3193]], "relaxed_in": "r²SCAN", "starting_structure": "a calculated one from the Open Quantum Materials Database", "slab": {"atoms": 80, "thickness_A": 24.7, "surface_cell": {"a": 7.12, "b": 9.87, "gamma": 90.0}}}, "values": {"surface_energy_J_per_m2": null, "ionisation_energy_eV": null, "electron_affinity_eV": null}, "ground_state": {"method": "r²SCAN", "program": "dft", "energy_above_hull_meV_per_atom": 37, "magnetic_order": "none"}, "notes_on_the_results": {"notes": ["More than 3.5 Å below the face, neighbouring atoms move 1.0 Å against each other as the slab relaxes, so it may no longer be a piece of this crystal. So its figures are unreliable, and none is given as a value."], "on_the_method": {"known_error": "None applies, since it gives no value."}}, "run_times": {"this_property": ["The learned potential PET-OMat, first guess at the structure, which DFT may not use (8 atoms): 8 s on 4 vCPUs (AMD EPYC).", "The learned potential PET-OMat, screening and relaxations of candidate slabs, 2 runs (at most 128 atoms): 64 s (1 face) and 5.4 min (13 faces) on 16 vCPUs (AMD EPYC).", "r²SCAN relaxation in a fixed cell, 4 runs (cell with vacuum): from 34 s (24 atoms, 16 k-points, 5 steps) to 5.8 min (80 atoms, 12 k-points, 11 steps) on 16 vCPUs (Intel Xeon), summing to 8.6 min.", "r²SCAN single point, 4 runs: from 32 s (8 atoms, 200 k-points) to 77 s (24 atoms, 20 k-points, cell with vacuum) on 4 vCPUs (Intel Xeon), summing to 3.2 min.", "r²SCAN single point, 3 runs (cell with vacuum): from 23 s (80 atoms, 12 k-points) to 85 s (48 atoms, 12 k-points) on 16 vCPUs, summing to 2.5 min.", "r²SCAN single point with band energies, 2 runs (cell with vacuum): 34 s (40 atoms, 20 k-points, bands at 16 k-points) and 5.7 min (80 atoms, 12 k-points, bands at 14 k-points) on 16 vCPUs (Intel Xeon).", "r²SCAN single point with band energies (8 atoms, 5×5×5 k-mesh, bands at 1 k-point): 18 s on 4 vCPUs (Intel Xeon).", "HSE06 single point with band energies (8 atoms, 5×5×5 k-mesh, bands at 1 k-point): 19 s on 16 vCPUs (AMD EPYC).", "HSE06 single point (24 atoms, 9 k-points, cell with vacuum): 26 s on 16 vCPUs (AMD EPYC).", "Together these used 6.8 vCPU-hours.", "These runs were for 2 cuts of its faces together."]}}